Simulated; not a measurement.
{"formula": "Cs4Cu2BiAs", "space_group": "Amm2", "property": "refractive index and optical absorption", "method": {"name": "r²SCAN+rVV10 by independent particles, moved to HSE06's gap, without excitons, local fields, phonons or spin–orbit coupling", "program": "dft", "known_error": "In our tests on 54 crystals with direct gaps over 1.2 eV, it missed the refractive index measured below the gap by 3% on average, while Abbe numbers were about a quarter too high, and absorption near the edge was often only half the measured."}, "notes": ["If p, d or f levels of Bi form a band edge, spin–orbit coupling mixes them, which can brighten a weak or forbidden transition, though not one that parity forbids, and can shrink the spread between polarisations.", "The onsets share the error of HSE06's gap. In our tests on 56 compounds of Tl, Pb or Bi, HSE06 without spin–orbit coupling missed the measured gap by 0.5 eV on average, and was usually too wide.", "The remaining notes are on the crystal's structure and ground state.", "The gap in r²SCAN+rVV10 is typically 20 to 30% too narrow, by our tests."], "caution": "Some of these results are doubtful; see the notes after them.", "values": {"refractive_index_at_long_wavelengths": 2.63, "electronic_permittivity": 6.93, "refractive_index_at_589_nm": 3.44, "refractive_index_at_589_nm_by_polarisation": {"along a": 3.86, "along b": 2.86, "along c": 3.53}, "birefringence_at_long_wavelengths": 0.342, "birefringence_at_589_nm": 1.003, "abbe_number": null, "onset_of_direct_absorption_at_1_per_μm_eV": 1.83, "onset_above_band_gap_eV": 0.22, "onset_of_direct_absorption_at_10_per_μm_eV": 2.07, "direct_absorption_at_589_nm_per_μm": 12, "efficiency_of_an_ideal_solar_cell_0.5_μm_thick_by_direct_absorption_percent": 23.4}, "structure": {"cell": {"a": 6.628, "b": 11.518, "c": 7.738}, "sites": [["Cs", "4d", 0, 0.1598, 0], ["Cs", "4e", 0.5, 0.1717, 0.3331], ["Cu", "4c", 0.2976, 0, 0.6929], ["Bi", "2a", 0, 0, 0.4736], ["As", "2b", 0.5, 0, 0.9336]], "relaxed_in": "r²SCAN+rVV10", "starting_structure": "a calculated one from the Open Quantum Materials Database"}, "ground_state": {"method": "r²SCAN+rVV10", "program": "dft", "energy_above_hull_meV_per_atom": 39, "magnetic_order": "none"}, "notes_on_the_results": {"notes": ["Every transition is moved up by 0.37 eV, which makes the least direct gap 1.61 eV, as in HSE06. That is also its band gap.", "The transition across r²SCAN+rVV10's least direct gap, at Γ, is weak: its Kane energy 2|p|²/m is 0.14 eV, as a mean over polarisations (0.00 along a, 0.41 along b and 0.00 along c). The first transition at that point whose mean Kane energy is 1 eV or more lies 1.01 eV higher.", "Some polarisation reaches 1 per μm at 1.80 eV, and at 1.99 eV all of them do, a spread of 0.19 eV. By axis, it is first reached at 1.99 eV along a, 1.80 eV along b and 1.81 eV along c.", "Up to 9 eV, the mean ε₂, smoothed by 0.1 eV, has a peak of 9.5 at 3.0 eV.", "Light of 589 nm lies above the direct gap, so the index there is the real part of a complex one, which we haven't tested and which can change fast with the wavelength. The mean index doesn't rise from 656 nm to 486, where it is 3.25 and 3.23, so it has no Abbe number.", "Sunlight (AM1.5G) offers 25.1 mA/cm² above the band gap of 1.61 eV, of which a film 500 nm thick on a mirror, with no reflection at its front, absorbs 19.4. With only the radiative loss of a perfect absorber with that gap, a film's efficiency would be 23.4%.", "Spin–orbit coupling, which is left out, narrows the least direct gap by 0.10 eV, and may move the onsets by as much."]}, "run_times": {"this_property": ["HSE06 single point with band energies (8 atoms, 64 k-points, bands at 3 k-points): 55 s on 16 vCPUs (Intel Xeon).", "r²SCAN+rVV10 single point with independent-particle optics (8 atoms, 72 k-points, 36-point k-mesh for the optics, 103 bands, k·p interpolation between the k-points): 62 s on 4 vCPUs (Intel Xeon).", "r²SCAN+rVV10 single point with independent-particle optics (8 atoms, 72 k-points, 1 k-point for the optics, 15 empty bands): 45 s on 4 vCPUs (Intel Xeon).", "Together these used 22 vCPU-minutes."]}}